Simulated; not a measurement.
{"formula": "CrSbF4", "space_group": "Pmn2_1", "property": "relaxed structure and formation energy", "method": {"name": "r²SCAN+U (U = 1 eV on Cr)", "program": "dft", "known_error": "On oxides and halides with a U in our tests, it missed measured formation enthalpies by 0.03 eV per atom and volumes by 1% on average. Its competing phases and elements may have used any of our builds. Put on one zero, their energies agreed within 0.13 meV per atom in nine of ten, but about one magnetic run in fifty ended in another state."}, "notes": ["DFT took every step of the relaxation. No distortion of lower symmetry was looked for, except any that an order of spins or orbitals brings, so the crystal may be unstable against one.", "The values with spin–orbit coupling rest on a further run, with no atom moved and the spins started along c. All the others leave it out.", "The hull is built from a list of measured and predicted phases of these elements, in the same method. Most of those were relaxed by a learned potential and then loosely by DFT, which in a few left the potential's cell as it was.", "The energies of the metals with a U, and of O₂, F₂ and Cl₂, each have a shift that is fitted to measured formation enthalpies.", "In our tests on fluorides of Cr and Co, the method favoured the metal's higher valence by about 0.2 eV per metal atom, which bears on the energy above the hull.", "A label such as F1 counts that element's sites, in the structure's order.", "The formation energy is relative to Cr's fitted energy, rhombohedral Sb and F₂'s fitted energy.", "Our list of phases has no other structure of this formula, so none was compared.", "Its gap is called direct or indirect in the zone of the magnetic cell, which is twice as large as the crystal's primitive cell and folds its bands.", "In our tests on five chlorides and bromides, the gap in r²SCAN with a U was up to 1.5 eV too narrow. We have tested no fluoride, whose gap may be several eV too narrow.", "r²SCAN+U can choose the wrong magnetic order, or give one to a crystal that really has none."], "caution": "Some of these results are doubtful; see the notes after them.", "values": {"formation_energy_eV_per_atom": -2.292, "energy_above_hull_meV_per_atom": 292, "band_gap_eV": 1.14, "gap_is_direct": false, "least_direct_gap_eV": 1.54, "density_g_per_cm3": 4.08, "volume_Å3_per_atom": 16.93, "magnetic_order": "antiferromagnetic", "kind_of_order_is_decided_in_this_method": true, "net_moment_μB_per_formula_unit": 0.0, "formation_energy_with_spin_orbit_eV_per_atom": -2.289, "band_gap_with_spin_orbit_eV": 1.06, "dimensions_of_bonding": 3, "is_polar": true, "nearest_neighbours_Å": {"Cr–F": 1.93, "Sb–F": 2.0}, "neighbours": {"Cr": "5 F (2 at 1.93, 2 at 1.94 and 1 at 2.10 Å) and 1 Sb at 2.90 Å [CrF₅ square pyramid]", "Sb": "3 F (1 at 2.00 and 2 at 2.16 Å) and 1 Cr at 2.90 Å [SbF₃, flat, with angles of 77 and 153°]", "F1": "1 Sb at 2.00 Å and 1 Cr at 2.10 Å (Sb–F–Cr 143°)", "F2": "2 Cr at 1.94 Å (180° apart)", "F3": "1 Cr at 1.93 Å and 1 Sb at 2.16 Å (Cr–F–Sb 169°)"}, "shortest_distances_of_other_pairs_Å": {"Cr–Cr": 3.89, "Sb–Sb": 3.89}, "lowest_mixture_of_other_formulas": [{"formula": "CrF3", "space_group": "R-3c", "share_of_atoms": 0.667, "formation_energy_eV_per_atom": -3.044, "structure_is_from": "the Materials Project"}, {"formula": "SbF3", "space_group": "Ama2", "share_of_atoms": 0.222, "formation_energy_eV_per_atom": -2.497, "structure_is_from": "the Materials Project"}, {"formula": "Sb", "share_of_atoms": 0.111}], "energy_above_that_mixture_meV_per_atom": 292, "lower_form_from_a_second_start": {"space_group": "Pnnm", "cell": {"a": 3.317, "b": 7.317, "c": 8.251}, "sites": [["Cr", "2a", 0, 0, 0], ["Sb", "2b", 0, 0, 0.5], ["F", "4e", 0, 0, 0.2383], ["F", "4g", 0.4245, 0.1969, 0]]}}, "structure": {"cell": {"a": 8.06, "b": 3.888, "c": 6.484}, "sites": [["Cr", "2a", 0, 0.0989, 0], ["Sb", "2a", 0, 0.8412, 0.4191], ["F", "2a", 0, 0.1263, 0.676], ["F", "2a", 0, 0.5987, 0.0011], ["F", "4b", 0.2397, 0.0957, 0.9862]], "relaxed_in": "r²SCAN+U (U = 1 eV on Cr)", "before_relaxation": {"source": "a calculated one from the Alexandria database", "space_group": "Pmn2_1", "cell": {"a": 8.205, "b": 4.021, "c": 6.56}, "sites": [["Cr", "2a", 0, 0.1235, 0], ["Sb", "2a", 0, 0.8412, 0.4244], ["F", "2a", 0, 0.1549, 0.6636], ["F", "2a", 0, 0.6219, 0.0154], ["F", "4b", 0.242, 0.1221, 0.9857]]}}, "notes_on_the_results": {"notes": ["In a separate calculation of its elastic constants at 0 K, a strain lowered the structure's energy, so it came out mechanically unstable. These values are for it undistorted.", "Through its 5 F, Cr shares corners with 2 Cr (Cr–F–Cr 180°) and 3 Sb. Through its 3 F, Sb shares corners with 3 Cr.", "Started from a learned potential's guess instead, DFT relaxes the crystal into another form, with space group Pnnm and 16.69 Å³ per atom, which is 6 meV per atom lower, and which the energy above the hull doesn't count. That form is antiferromagnetic, with moments of up to 3.09 μB within atomic spheres.", "Neighbours in that form: Cr has 6 F (2 at 1.97, 2 at 2.01 and 2 at 2.39 Å) [CrF₆ octahedron, uneven bonds, angles 83 to 97°]. Sb has 4 F (2 at 2.16 and 2 at 2.23 Å) [SbF₄ square]. F1 has 1 Cr at 1.97 Å and 1 Sb at 2.16 Å (Cr–F–Sb 180°). F2 has 2 Cr at 2.01 and 2.39 Å and 1 Sb at 2.23 Å. The shortest Cr–Cr distance is 3.32 Å and Sb–Sb 3.32 Å.", "The other values and the later notes are of the crystal, and not of that form.", "The relaxed crystal is itself among the listed phases, one from Alexandria.", "Occupations of the d shells' natural orbitals, out of 1 for each spin, with U = 1 eV on Cr: Cr, majority 0.98 × 2, 0.97, 0.66, 0.20 and minority 0.16, 0.15, 0.07, 0.05 × 2."]}, "run_times": {"relaxation_and_ground_state": ["The learned potential PET-OMat, first guess at the structure, which DFT may not use (12 atoms): 14 s on 4 vCPUs (AMD EPYC).", "r²SCAN+U single point, 16 runs: from 14 s (12 atoms, 96 k-points, light settings) to 39 s (12 atoms, 200 k-points, spin-polarised) on 4 vCPUs (AMD EPYC), summing to 6.7 min.", "r²SCAN+U single point, 16 runs (spin-polarised): from 11 s (24 atoms, 48 k-points, light settings) to 52 s (48 atoms, 48 k-points, light settings) on 16 vCPUs (AMD EPYC), summing to 5.7 min.", "r²SCAN+U search for the lowest filling of the orbitals, 2 runs (spin-polarised, light settings): 13 s (12 atoms, 12 k-points) and 26 s (24 atoms, 8 k-points) on 4 vCPUs (AMD EPYC).", "r²SCAN+U relaxation, 11 runs (spin-polarised): from 15 s (12 atoms, 54 k-points, 7 steps) to 67 s (12 atoms, 192 k-points, 8 steps) on 16 vCPUs (AMD EPYC), summing to 7.3 min.", "r²SCAN+U single point with band energies, 3 runs (24 atoms, spin-polarised): from 16 s (3×3×3 k-mesh, bands at 11 k-points) to 50 s (96 k-points, bands at 36 k-points) on 16 vCPUs (AMD EPYC), summing to 99 s.", "r²SCAN+U+SOC single point with band energies (24 atoms, 3×3×3 k-mesh, bands at 11 k-points): 24 s on 16 vCPUs (AMD EPYC).", "Together these used 4.5 vCPU-hours."]}}